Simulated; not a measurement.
{"formula": "La6PtAu5", "space_group": "Immm", "property": "electric field gradients and quadrupole couplings", "method": {"name": "r²SCAN", "program": "dft", "known_error": "These runs use's own PAW data, which differ from the ground state's."}, "notes": ["The gradients are for atoms at rest. Vzz is the tensor's principal value of largest size. A coupling is the size of eQVzz/h, for the isotope's tabulated quadrupole moment Q (Stone, IAEA, INDC(NDS)-0833, 2021). A site's number counts its element's sites in the structure's order.", "Spin–orbit coupling is left out, which can move the gradients at and beside Pt and Au. In our tests it moved some heavy elements' by next to nothing, and Bi's in Bi₂Se₃ by over half.", "We haven't compared a gradient at Pt with measurement, so the known error doesn't cover it."], "caution": "Some of these results are doubtful; see the notes after them.", "structure": {"cell": {"a": 5.275, "b": 7.521, "c": 15.961}, "sites": [["La", "4g", 0, 0.2398, 0], ["La", "8l", 0, 0.2562, 0.3389], ["Pt", "2b", 0, 0.5, 0.5], ["Au", "2c", 0.5, 0.5, 0], ["Au", "4i", 0, 0, 0.1809], ["Au", "4j", 0.5, 0, 0.3339]], "relaxed_in": "r²SCAN", "starting_structure": "a calculated one from the Alexandria database"}, "values": {"sites": {"La1": {"Vzz_1e21_V_per_m2": 2.47, "asymmetry": 0.18, "isotope": "139La", "quadrupole_coupling_size_MHz": 12.3, "highest_NQR_line_MHz": 2.62}, "La2": {"Vzz_1e21_V_per_m2": -1.33, "asymmetry": 0.15, "isotope": "139La", "quadrupole_coupling_size_MHz": 6.6, "highest_NQR_line_MHz": 1.41}, "Pt": {"Vzz_1e21_V_per_m2": 3.52, "asymmetry": 0.61}, "Au1": {"Vzz_1e21_V_per_m2": -4.27, "asymmetry": 0.06, "Vzz_axis": "along a", "isotope": "197Au", "quadrupole_coupling_size_MHz": 56.4, "highest_NQR_line_MHz": 28.2}, "Au2": {"Vzz_1e21_V_per_m2": 1.09, "asymmetry": 0.69, "Vzz_axis": "along a", "isotope": "197Au", "quadrupole_coupling_size_MHz": 14.4, "highest_NQR_line_MHz": 7.74}, "Au3": {"Vzz_1e21_V_per_m2": -3.0, "asymmetry": 0.37, "Vzz_axis": "along c", "isotope": "197Au", "quadrupole_coupling_size_MHz": 39.6, "highest_NQR_line_MHz": 20.3}}}, "ground_state": {"method": "r²SCAN", "program": "dft", "energy_above_hull_meV_per_atom": 75, "magnetic_order": "none"}, "notes_on_the_results": {"notes": ["At Au1, a coarser mesh of k-points changes the gradient by 6%.", "At Au2, a coarser mesh of k-points changes the gradient by 13%.", "By Löwdin's projections in the DFT code, Au1's d orbitals hold 9.60 electrons, and dxy + dx²−y² − (dxz + dyz)/2 − dz² is −0.01, with z along the axis of Vzz; Au2's d orbitals hold 9.59 electrons, and dxy + dx²−y² − (dxz + dyz)/2 − dz² is 0.00, with z along the axis of Vzz; Au3's d orbitals hold 9.61 electrons, and dxy + dx²−y² − (dxz + dyz)/2 − dz² is 0.00, with z along the axis of Vzz. These counts move charge from anions to cations, so they compare only between sites with like neighbours, and to about 0.03 electron. A positive imbalance makes Vzz more positive, but uneven p orbitals, which aren't counted, often outweigh it.", "The gradient at Pt is what is left of large parts that cancel.", "The gradient at Au1, Au2 and Au3 is less sure than the known error says. Those of linear gold(I) were 11 to 38% too small, and those of square-planar gold(III) up to 1.9 mm/s off, most of all where the measured one is near zero.", "At La1, La2 and Pt, a coarser mesh of k-points may change the gradient by up to a quarter, or by 0.04 × 10²¹ V/m² where it is small."]}, "run_times": {"this_property": ["r²SCAN single point with electric field gradients (12 atoms, 576 k-points): 90 s on 4 vCPUs (Intel Xeon).", "r²SCAN single point with electric field gradients on a coarser k-mesh as a check (12 atoms, 320 k-points): 2.3 min on 4 vCPUs (Intel Xeon).", "r²SCAN single point (12 atoms, 320 k-points): 27 s on 16 vCPUs (Intel Xeon).", "Together these used 22 vCPU-minutes."]}}